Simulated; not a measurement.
{"formula": "Rb2TeI6", "space_group": "Fm-3m", "property": "relaxed structure and ground state", "method": {"name": "revPBE+D3", "program": "dft", "in_general": "The crystal is relaxed with density functional theory in a plane-wave PAW code, using revPBE+D3, with spin. That is revPBE, a GGA functional, with the D3(BJ) correction for dispersion forces. DFT starts from a learned potential's guess (PET-MAD or PET-OMat) where that lies near the starting structure, and from the starting structure too where the guess goes far. A few collinear magnetic orders are tried wherever a moment survives, and the relaxation keeps the starting symmetry unless such an order lowers it. All this is at 0 K, for perfectly ordered crystals, without zero-point energy, spin–orbit coupling or a Hubbard U.", "caveats": ["Spin–orbit coupling, which is left out, may narrow this gap. In our tests on 207 iodides, pooled over methods from PBE and r²SCAN to hybrids and G₀W₀, it took 0.2 eV off the gap in the median, and up to 0.5."]}, "values": {"volume_Å3_per_atom": 43.38, "density_g_per_cm3": 4.51, "formation_energy_eV_per_atom": -0.787, "band_gap_eV": 1.19, "least_direct_gap_eV": 1.58, "magnetic_order": "none"}, "structure": {"cell": {"a": 11.602}, "sites": [["Rb", "8c", 0.25, 0.25, 0.25], ["Te", "4a", 0, 0, 0], ["I", "24e", 0.2539, 0, 0]], "relaxed_in": "revPBE+D3", "starting_structure": "a calculated one from the Materials Cloud three-dimensional crystals database, as copied in the data set Massive Atomic Diversity", "before_relaxation": {"space_group": "Fm-3m", "cell": {"a": 11.494}, "sites": [["Rb", "8c", 0.25, 0.25, 0.25], ["Te", "4a", 0, 0, 0], ["I", "24e", 0.2546, 0, 0]]}}, "notes_on_the_results": {"notes": ["Relaxed Rb₂TeI₆: space group Fm-3m, 9 atoms in the primitive cell, 43.38 Å³ per atom, 4.51 g/cm³", "Neighbours: Rb has 12 I at 4.10 Å [RbI₁₂ cuboctahedron]. Te has 6 I at 2.95 Å [TeI₆ octahedron]. I has 1 Te at 2.95 Å and 4 Rb at 4.10 Å.", "Formation energy: −0.787 eV per atom, from bcc Rb (space group Im-3m), trigonal Te (space group P3_121) and solid I₂ (space group Cmce).", "Magnetism: no moments survive from a start with parallel spins.", "Band gap (revPBE+D3): 1.19 eV, indirect, from Γ to L. The least direct gap is 1.58 eV, at L. Spin–orbit coupling, which is left out, may narrow this gap. In our tests on 207 iodides, pooled over methods from PBE and r²SCAN to hybrids and G₀W₀, it took 0.2 eV off the gap in the median, and up to 0.5."]}, "run_times": {"this_calculation": ["revPBE+D3 single point (9 atoms, 3×3×3 k-mesh, spin-polarised): 7 s on 4 vCPUs (AMD EPYC).", "revPBE+D3 relaxation, 2 runs (9 atoms): 7 s (3×3×3 k-mesh, 6 steps) and 7 s (5×5×5 k-mesh, 3 steps) on 4 vCPUs (AMD EPYC).", "revPBE+D3 single point with band energies, 2 runs (9 atoms, 3×3×3 k-mesh): 7 s (bands at 13 k-points) and 13 s (bands at 22 k-points) on 4 vCPUs (AMD EPYC).", "s-dftd3, D3 dispersion energies at several volumes (9 atoms): 1 s on 4 vCPUs (Intel Xeon).", "Together these used 2.8 vCPU-minutes."]}}